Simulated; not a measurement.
{"fragment": "CH3C(O)2CHC(CH)O", "formula": "C5H5O3", "face": "Mo(110)", "about": "Part of a network of reactions for the thermal atomic layer deposition of Mo on itself. The slab was cut from the crystal at rev-vdW-DF2's lattice (a = 3.149 Å), and is 6.7 Å thick, with its lowest 50% of atoms held. In rev-vdW-DF2's tests of this slab with Cl, CO and an adatom, a finer k-mesh than the energies' moved an energy of adsorption by up to 0.03 eV (1.5%), a wider cell (where the site was the same) by 0.02 eV (0.8%), and more held layers by 0.02 eV (0.9%), where the percentages are of those energies' mean size. ", "method": "Plane-wave PAW DFT. rev-vdW-DF2 made the structures and vibrations, from starts that learned potentials proposed, and r²SCAN+rVV10, optB88-vdW and RPBE are single points on those structures. optB88-vdW is close kin to rev-vdW-DF2, so their agreement shows little, and RPBE has no dispersion, so it binds large fragments too weakly. A star marks what is adsorbed. Each fragment is alone in its cell on a clean face, where a film that grows is crowded and rough. Energies are electronic, with no zero-point energy unless they say so. The slab is Mo64, with its lowest 32 atoms held, in a cell of 1.12 nm² by 25 Å, with a dipole correction. Its k-mesh is 2×2 shifted for structures and 3×3 for energies, which are extrapolated from a Gaussian smearing of 0.2 eV. Each energy had a search for lower electronic states. rev-vdW-DF2's also tested for a magnet, and the other methods have spin only where it found one. Free molecules and solids were relaxed in rev-vdW-DF2 too, in cells and meshes of their own, and each method has one cutoff for them and the slab. Atoms count as bonded within 1.22 times the sum of their covalent radii plus 0.1 Å, and hollows of different stacking aren't told apart. Wavenumbers are with the slab held still, so by the reduced mass the stretch of a bond to one of its atoms is too low, by up to about half where that atom is much the lighter.", "search": "The learned potential PET-MAD relaxed 112 starts, which were made by docking it at random sites. It then tried 96 changes to the lowest. Another learned potential relaxed 144 more starts. DFT relaxed 5 of the proposed structures.", "known_errors": ["Against 9 binding energies of H, O and small molecules on Ru, Rh and Ir, derived from measurements, the mean absolute error was 0.33 eV (29% of the mean size) in rev-vdW-DF2, 0.49 (43%) in r²SCAN+rVV10, 0.33 (29%) in optB88-vdW and 0.29 (25%) in RPBE. In rev-vdW-DF2, all of them were too strong. RPBE's error is mostly that of NH₃ and two alkanes, which it binds too weakly or not at all. In rev-vdW-DF2, 7 differences between them of over 0.2 eV (0.61 on average) were 25% off, and 100% had the right sign. So rev-vdW-DF2 missed our pass mark (0.2 eV and 25%, with differences under 50% off and 85% right in sign). Trends between faces are barely tested. No measured case had a halogen, a precursor or a large ligand, or was on Mo or a compound.", "A random 75 early fragments were searched again, about three times as hard and from another seed. In rev-vdW-DF2 that found a state over 0.1 eV lower (3% of a mean formation energy) in 6 of them, by at most 0.8 eV. The larger ones among them had had about 50 to 65 starts on PET-MAD, where later ones have 112."], "first_starts_that_became_something_else_on_PET-MAD": {"CH3C(O)CHC(CH)O* + O*": 42, "CH3C(O)CHC(O)CHO*": 2, "cyclo[C(CH3)(O)CHC(O)CHO]*": 2, "CH3C(O)CH(O)C(CH)O*": 2, "others": 5}, "formation_energy_eV": {"reaction": "5 CH4(g) + 3 H2O(g) → CH3C(O)2CHC(CH)O* + 10.5 H2(g)", "rev-vdW-DF2": 2.36, "r²SCAN+rVV10": 2.81, "optB88-vdW": 2.26, "RPBE": 5.33, "range": "3.07 eV, 96% of their mean size (0.55 eV without RPBE)", "signs": "agree"}, "in_rev-vdW-DF2": {"bonded": "C to 3 Mo; C to 2 Mo; O to 2 Mo (×3); C to 1 Mo", "bonds_to_the_slab_Å": {"C1–Mo(s)": [2.19, 2.24, 2.28], "C3–Mo(s)": [2.3, 2.42], "O4–Mo(s)": [2.09, 2.47], "C5–Mo(s)": [2.25], "O12–Mo(s)": [2.1, 2.12], "O13–Mo(s)": [2.12, 2.15]}, "own_bonds_Å": {"C1–C3": 1.5, "C3–O4": 1.4, "C3–C5": 1.44, "C5–C7": 1.52, "C7–C8": 1.51, "C7–O12": 1.44, "C7–O13": 1.46}, "bader_charge_e": -2.62, "bader_charges_e": {"C1": -0.67, "C3": 0.31, "O4": -1.02, "C5": -0.19, "C7": 0.86, "C8": 0.04, "O12": -1.06, "O13": -1.05}, "work_function_eV": {"clean": 4.84, "with_it": 4.39}, "d_band_centre_of_the_bonded_atoms_when_clean_eV": -0.21, "largest_move_of_a_slab_atom_Å": 0.19, "wavenumbers_cm-1": "148 155 167 228 241 249 306 325 369 389 398 443 472 487 511 540 592 632 655 729 747 822 823 916 943 1000 1048 1084 1156 1214 1341 1352 1424 1428 2858 2954 3031 3036 3044", "poses_and_their_eV_above_it_on_the_structures_mesh": [["C to 3 Mo; C to 2 Mo; O to 2 Mo (×3); C to 1 Mo", 0.0], ["C to 2 Mo; C to 1 Mo (×2); O to 2 Mo (×3)", 0.12], ["C to 3 Mo; C to 1 Mo (×2); O to 2 Mo (×2); O to 3 Mo", 0.22], ["C to 3 Mo; C to 2 Mo; O to 2 Mo (×2); C to 1 Mo; O to 1 Mo", 0.22]], "structure_Å": "C1 0.00 0.00 1.53; H2 -0.54 0.40 2.41; C3 1.43 -0.35 1.82; O4 2.28 0.76 1.87; C5 1.99 -1.63 2.12; H6 2.93 -1.60 2.67; C7 1.17 -2.88 2.40; C8 0.99 -3.19 3.87; H9 0.45 -2.36 4.36; H10 1.97 -3.32 4.35; H11 0.40 -4.11 3.98; O12 -0.12 -2.84 1.76; O13 1.77 -4.04 1.75; Mo(s) 1.27 1.15 0.08; Mo(s) -0.66 -1.58 0.16; Mo(s) -1.42 1.00 0.05; Mo(s) 2.26 -1.54 -0.11; Mo(s) 3.99 0.98 0.10; Mo(s) 0.31 -4.18 0.17; Mo(s) 3.10 -4.17 0.10"}, "run_times": ["a search for a fragment's poses with the learned potential PET-MAD (77 atoms): 445 s on 16 vCPUs (AMD EPYC).", "relaxations with a learned potential, and not DFT (77 atoms): 27 s on one shared H100.", "rev-vdW-DF2 relaxation of a slab, 6 runs (64 to 77 atoms): 29 to 308 s each on 16 vCPUs (AMD EPYC, Intel Xeon).", "rev-vdW-DF2 single point on a slab, with a search for lower electronic states, 3 runs (64 to 77 atoms): 20 to 1,060 s each on 16 vCPUs (AMD EPYC, Intel Xeon).", "r²SCAN+rVV10 single point on a slab, with a search for lower electronic states, 2 runs (64 to 77 atoms): 166 to 549 s each on 16 vCPUs (AMD EPYC, Intel Xeon).", "optB88-vdW single point on a slab, with a search for lower electronic states, 2 runs (64 to 77 atoms): 41 to 48 s each on 16 vCPUs (AMD EPYC).", "RPBE single point on a slab, with a search for lower electronic states, 2 runs (64 to 77 atoms): 45 to 46 s each on 16 vCPUs (AMD EPYC).", "rev-vdW-DF2 force constants of an adsorbate by finite differences in the DFT code, 3 runs (77 atoms): 325 to 619 s each on 16 vCPUs (AMD EPYC, Intel Xeon)."]}